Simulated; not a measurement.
{"formula": "CsSc(SeO3)2", "space_group": "Pnma", "property": "relaxed structure and ground state", "method": {"name": "B3LYP", "program": "dft", "in_general": "The crystal is relaxed with density functional theory in a plane-wave PAW code, using B3LYP, a hybrid functional that was fitted to molecules, with a fifth of exact exchange, with spin. DFT starts from a learned potential's guess (PET-MAD or PET-OMat) where that lies near the starting structure, and from the starting structure too where the guess goes far. A few collinear magnetic orders are tried wherever a moment survives, and the relaxation keeps the starting symmetry unless such an order lowers it. All this is at 0 K, for perfectly ordered crystals, without zero-point energy, spin–orbit coupling, a Hubbard U or long-range dispersion forces. Here r²SCAN relaxes each crystal first and searches its magnetic orders. B3LYP then relaxes it again on a coarser k-mesh, and its energy is corrected to the usual mesh by the change that r²SCAN shows between the two. In HSE06, where we tested it, that leaves an error of about 2 meV per atom in an insulator, and up to 20 in a metal. Where both functionals give a crystal no moments and a gap of over 0.15 eV, and r²SCAN shows that the coarser mesh displaces its structure, that is corrected in the same way."}, "structure": {"cell": {"a": 18.115, "b": 5.673, "c": 7.279}, "sites": [["Cs", "4c", 0.0972, 0.25, 0.1218], ["Sc", "4c", 0.3687, 0.25, 0.121], ["Se", "4c", 0.0345, 0.25, 0.6035], ["Se", "4c", 0.2472, 0.25, 0.5387], ["O", "4c", 0.3051, 0.25, 0.3556], ["O", "4c", 0.4405, 0.25, 0.8799], ["O", "8d", 0.0583, 0.0144, 0.7374], ["O", "8d", 0.1913, 0.0181, 0.4889]], "relaxed_in": "B3LYP", "starting_structure": "a measured one from the Crystallography Open Database", "before_relaxation": {"space_group": "Pnma", "cell": {"a": 17.48, "b": 5.604, "c": 6.992}, "sites": [["Cs", "4c", 0.1062, 0.25, 0.1306], ["Sc", "4c", 0.3698, 0.25, 0.1471], ["Se", "4c", 0.0311, 0.25, 0.6101], ["Se", "4c", 0.2518, 0.25, 0.5848], ["O", "4c", 0.3151, 0.25, 0.407], ["O", "4c", 0.4344, 0.25, 0.8851], ["O", "8d", 0.0524, 0.0128, 0.7529], ["O", "8d", 0.1965, 0.0184, 0.5241]]}}, "values": {"volume_Å3_per_atom": 18.7, "density_g_per_cm3": 3.83, "formation_energy_eV_per_atom": -1.85, "band_gap_eV": 6.16, "least_direct_gap_eV": 6.18, "magnetic_order": "none"}, "measured": ["Measured at 298 K: a = 17.480 Å, b = 5.604 Å and c = 6.992 Å (Song and Ok, Inorganic Chemistry, 2015; COD 4342921). The relaxed volume is 9.2% larger. In the measured cell, the relaxed fractional coordinates put the farthest atom 0.40 Å from its measured place."], "notes_on_the_results": {"notes": ["Relaxed CsSc(SeO₃)₂: space group Pnma, 40 atoms in the primitive cell, 18.70 Å³ per atom, 3.83 g/cm³", "Neighbours: Cs has 10 O at 3.18 to 3.86 Å and 1 Se at 3.69 Å [3 more Se at 3.94 to 4.05 Å]. Sc has 6 O at 2.06 to 2.18 Å [ScO₆ octahedron, angles 87 to 95°]. Se1 has 3 O at 1.71 Å and 1 Cs at 3.69 Å. Se2 has 3 O at 1.70 Å [SeO₃ trigonal pyramid]. O1 and O2 have 1 Se at 1.70 to 1.71 Å, 1 Sc at 2.06 to 2.18 Å (Se–O–Sc 123 to 176°) and 2 Cs at 3.47 to 3.86 Å. O3 has 1 Se at 1.71 Å, 1 Sc at 2.17 Å (Se–O–Sc 118°) and 2 Cs at 3.18 and 3.35 Å. O4 has 1 Se at 1.70 Å, 1 Sc at 2.10 Å (Se–O–Sc 140°) and 1 Cs at 3.43 Å.", "Formation energy: −1.850 eV per atom, from bcc Cs (space group Im-3m), hcp Sc (space group P6_3/mmc, ferromagnetic in the lowest state that our search found in B3LYP, unlike the real metal), trigonal Se (space group P3_121) and O₂ molecules.", "Magnetism: no moments.", "r²SCAN had relaxed the crystal to 17.41 Å³ per atom.", "Band gap (B3LYP): 6.16 eV, indirect, from a point near k = (0, 0.33, 0.33) to the zone-boundary point k = (0, 0.5, 0.5). At their nearest, the two edges' k-points lie 0.23 Å⁻¹ apart. The least direct gap is 6.18 eV, at the zone-boundary point k = (0, 0.5, 0.5). On this structure r²SCAN's gap is 4.69 eV, from a point near k = (0, 0.33, 0.33) to a point near k = (0, 0, 0.21), and its least direct gap is 4.71 eV. Here k is in the reciprocal axes of the conventional cell."]}, "run_times": {"this_calculation": ["The learned potential PET-MAD, first guess at the structure, which DFT may not use (40 atoms): 14 s on 4 vCPUs (AMD EPYC).", "r²SCAN single point, 3 runs (40 atoms): from 13 s (72 k-points) to 21 s (48 k-points) on 16 vCPUs, summing to 52 s.", "r²SCAN single point (40 atoms, 9 k-points): 17 s on 4 vCPUs (Intel Xeon).", "r²SCAN relaxation (40 atoms, 16 k-points, 5 steps): 15 s on 16 vCPUs (AMD EPYC).", "B3LYP relaxation (40 atoms, 9 k-points, 7 steps): 1.7 min on 16 vCPUs (AMD EPYC).", "r²SCAN single point with band energies, 5 runs (40 atoms, 12 k-points): from 8 s (bands at 5 k-points) to 22 s (bands at 44 k-points) on 16 vCPUs (AMD EPYC), summing to 72 s.", "B3LYP single point with band energies (40 atoms, 8 k-points, bands at 6 k-points): 70 s on 32 vCPUs (Intel Xeon).", "Together these used 1.7 vCPU-hours."]}}